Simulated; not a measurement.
{"formula": "BaLaCu2Ge2", "space_group": "P-3m1", "property": "plasma frequency and Fermi velocity", "method": {"name": "r²SCAN", "program": "The DFT code and BoltzTraP2 26.3.1", "known_error": "In our tests on 28 metals, its plasma frequencies missed the measured ones by 13% in the median and were mostly too high, most of all in the magnets Fe and FeSn, at 1.7 and 2.6 times the measured."}, "notes": ["BoltzTraP2 interpolated the bands from 449 irreducible k-points. The sums over the Fermi surface are at 300 K, without spin–orbit coupling. The plasma frequency is Drude's, unscreened. All electrons are taken to have one mean free path λ, which isn't calculated. Correlations that make electrons heavier are left out."], "values": {"plasma_frequency_eV": 3.24, "rms_fermi_velocity_1e5_m_per_s": 4.93, "resistivity_times_mean_free_path_1e-16_ohm_m2": 25.3, "lowest_plasma_frequency_eV": 1.0, "highest_plasma_frequency_eV": 3.9, "resistivity_times_mean_free_path_along_best_axis_1e-16_ohm_m2": 17.7, "resistivity_times_mean_free_path_along_worst_axis_1e-16_ohm_m2": 173}, "structure": {"cell": {"a": 4.274, "c": 9.123}, "sites": [["Ba", "1a", 0, 0, 0], ["La", "1b", 0, 0, 0.5], ["Cu", "2d", "1/3", "2/3", 0.2714], ["Ge", "2d", "1/3", "2/3", 0.7284]], "relaxed_in": "r²SCAN", "starting_structure": "a calculated one from the Alexandria database"}, "ground_state": {"method": "r²SCAN", "program": "dft", "energy_above_hull_meV_per_atom": 24, "magnetic_order": "none"}, "notes_on_the_results": {"notes": ["The plasma frequency is 3.90 eV in the ab plane and 1.00 along c, with a root mean square of 3.24. On their own k-mesh, these sums have 0.40 states per eV and atom at the Fermi level.", "The resistivity times λ is 17.7 × 10⁻¹⁶ Ω m² in the ab plane and 173 along c, with a harmonic mean of 25.3."]}, "run_times": {"this_property": ["r²SCAN single point with band energies, 2 runs (6 atoms, 405 k-points): 14 s (bands at 68 k-points) and 17 s (bands at 192 k-points) on 4 vCPUs (AMD EPYC).", "r²SCAN single point with band energies, 3 runs (6 atoms, 405 k-points): from 10 s to 10 s (both of those: bands at 320 k-points) on 16 vCPUs (AMD EPYC), summing to 30 s.", "BoltzTraP2, band interpolation and Boltzmann transport, 3 runs (6 atoms, 6 bands): from 3 s (68 irreducible k-points) to 5 s (449 irreducible k-points) on 4 vCPUs (AMD EPYC), summing to 12 s.", "Together these used 11 vCPU-minutes."]}}